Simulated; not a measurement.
{"formula": "NiAu2Bi4", "space_group": "R-3m", "property": "orbital make-up of the electronic states", "method": {"name": "r²SCAN+rVV10, with Löwdin's projections of the states", "program": "our DFT code", "known_error": "In our tests on 61 crystals, our DFT code and VASP agreed within 0.05 eV on a centre and 1 point on a share nine times in ten, but another choice of orbitals often changes a share by 10 to 60% of itself, and typically moves a centre by 0.1 eV, or by 0.3 for an early metal's d and 0.7 for a metal's p."}, "notes": ["Our DFT code projects the states on free atoms' orbitals, made orthogonal by Löwdin's method, and our own script averages over energy, so counts and shares are approximate.", "A shell's centre is the mean energy of the middle 80% of its filled states, over all its element's atoms, and its marks are the means around their 10% and 90% points. Its count includes its share of the bonds, so a formally empty shell has one too.", "Energies are from the Fermi level, and states are counted down to −12 eV, or −17 for Bi 6s and Bi 6p. A shell may have gaps between its marks, so its centre is a mean and needn't be a level. Weight in a distant band can pull a mark far out, and the centre too.", "Densities of states are of both spins, and are converged to about 5%, except beside narrow peaks and in dips. Those at the Fermi level are averaged over about 0.1 eV, so beside a steep edge they take in its tail.", "The rest of the states lies in shells that aren't named, such as most elements' outer s, or in no orbital, as between the atoms. Most metals' empty p shells aren't projected on, so their neighbours' counts and shares take in part of that weight.", "These states are calculated without spin–orbit coupling, which would split Au 5d and Bi 6p."], "values": {"filled_shells": {"Ni 3d": {"electrons_per_atom": 9.0, "centre_eV": -1.75, "lower_mark_eV": -3.1, "upper_mark_eV": -0.9}, "Au 5d": {"electrons_per_atom": 9.6, "centre_eV": -4.93, "lower_mark_eV": -5.7, "upper_mark_eV": -3.6}, "Bi 6s": {"electrons_per_atom": 1.9, "centre_eV": -11.02, "lower_mark_eV": -12.5, "upper_mark_eV": -5.2}, "Bi 6p": {"electrons_per_atom": 3.2, "centre_eV": -3.17, "lower_mark_eV": -6.4, "upper_mark_eV": -0.5}}, "states_at_the_fermi_level_per_eV_per_atom": 0.52, "mean_states_per_eV_per_atom_in_ranges_from_the_fermi_level": {"−1.5 to 0 eV": 0.71, "−0.3 to 0 eV": 0.56, "0 to 0.3 eV": 0.46, "0 to 1.5 eV": 0.45}, "shares_at_the_fermi_level_percent": {"Bi 6p": 66, "Ni 3d": 16, "Au 5d": 7, "Bi 6s": 4, "the rest": 8}, "states_at_the_fermi_level_per_eV_per_atom_of_its_element": {"Ni 3d": 0.57, "Au 5d": 0.12, "Bi 6s": 0.033, "Bi 6p": 0.6}}, "structure": {"cell": {"a": 4.196, "c": 34.09}, "sites": [["Ni", "3a", 0, 0, 0], ["Au", "6c", 0, 0, 0.0836], ["Bi", "6c", 0, 0, 0.2036], ["Bi", "6c", 0, 0, 0.3692]], "relaxed_in": "r²SCAN+rVV10", "starting_structure": "a calculated one from the Alexandria database"}, "ground_state": {"method": "r²SCAN+rVV10", "program": "our DFT code", "energy_above_hull_meV_per_atom": 52, "magnetic_order": "none"}, "notes_on_the_results": {"notes": ["Within 1.5 eV of the Fermi level the density of states, per eV and atom and averaged over about 0.1 eV, is highest (1.27) at −1.35 eV. It stays above half of that from −2.78 to −1.12 eV, which reaches beyond those 1.5 eV. Within 1.5 eV of the Fermi level it is lowest (0.41) at the upper end of that range."]}, "run_times": {"this_property": ["Our DFT code, r²SCAN+rVV10 single point with density of states (7 atoms, 10×10×10 k-mesh, 18×18×18 k-mesh for the density of states): 38 s on 16 vCPUs (AMD EPYC)."]}}